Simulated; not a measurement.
{"formula": "SrTiO3", "space_group": "P4mm", "property": "point defect", "of": {"defect": "O vacancy", "site": ["O", "1b", 0.5, 0.5, 0.0161]}, "method": {"name": "r²SCAN supercell at one k-point, searched from several starting structures in PBEsol, corrected for its size, and set against HSE06's band edges", "program": "VASP 6.6.1, with our DFT code for the band edges and the permittivity, and pydefect 0.10.1 for the correction", "known_error": "Seven anion vacancies' levels were 0.6 eV from measured ones on average; formation energies were 0.5 eV off for Schottky and Frenkel pairs, nearly all in halides, and a like calculation of neutral oxygen vacancies was 0.8 eV off."}, "notes": ["In such a compound of Ti, HSE06's gap may be too wide as well as too narrow, and the levels' depths err with it. The edges' error also passes into the formation energies of charged states, and of those with a shallow or localised carrier.", "The remaining notes are on the crystal's structure and ground state.", "The gap in r²SCAN is typically 20 to 30% too narrow, by our tests."], "caution": "Some of these results are doubtful; see the notes after them.", "values": {"host_band_gap_eV": 3.36, "stable_charges": [2, 1, 0], "further_charges_may_be_stable": true, "transition_levels": [{"charges": "+2/+1", "above_valence_band_eV": 3.35, "below_conduction_band_eV": 0.0, "kind": "shallow donor"}, {"charges": "+1/0", "above_valence_band_eV": 3.36, "below_conduction_band_eV": 0.0, "kind": "shallow donor"}], "formation_energy_with_fermi_level_at_valence_band_top_eV": {"+2": -6.32, "+1": -2.96, "0": 0.39}, "formation_energy_with_fermi_level_in_mid_gap_eV": -2.96, "growth_for_these_energies": {"favours_the_defect": "most", "chemical_potentials_from_elements_at_0_K_eV": {"O": -5.39}, "in_equilibrium_with": ["solid Sr₄Ti₃O₁₀ from the Materials Project", "solid Ti₂O from the Materials Project"]}, "opposite_growth": {"chemical_potentials_from_elements_at_0_K_eV": {"O": -1.1}, "in_equilibrium_with": ["O₂ gas at 1000 K and 1 bar"], "adds_to_formation_energy_eV": 4.29}}, "structure": {"cell": {"a": 3.904, "c": 3.922}, "sites": [["Sr", "1a", 0, 0, 0], ["Ti", "1b", 0.5, 0.5, 0.4965], ["O", "1b", 0.5, 0.5, 0.0161], ["O", "2c", 0.5, 0, 0.516]], "relaxed_in": "r²SCAN", "starting_structure": "a calculated one from the Open Quantum Materials Database"}, "ground_state": {"method": "r²SCAN", "program": "our DFT code", "energy_above_hull_meV_per_atom": 0, "magnetic_order": "none"}, "notes_on_the_results": {"notes": ["By its imaginary polar vibration the perfect crystal would distort at 0 K, and these numbers are for the undistorted form.", "Charges from +2 to 0 were calculated, in a supercell of 60 atoms whose images lie 9.6 Å apart. There, at one mean-value k-point, away from Γ, VASP relaxed seven defect structures with PBEsol, and then, with r²SCAN, the best at each charge that the defect held. A relaxation stops, often at its first step in the second functional, once it is predicted to gain under 4 meV more in the first or 8 meV in the second, and that gain is counted. One that runs out of steps may have up to 50 meV left. The size correction (after Kumagai and Oba) uses a static permittivity taken as 109 to over 200 by axis. In our DFT code's perturbation theory with r²SCAN a polar vibration is imaginary, at 51i cm⁻¹, so the crystal has no static permittivity of its own, and that vibration is taken as real and very soft. Of two sites it is on the one that is lowest at a charge of +2, by 0.13 eV in PBEsol. Its other charges were started only there, and on another site its levels may differ.", "Aligned by the mean electrostatic potential, HSE06's valence-band top lies 0.70 eV below r²SCAN's, and its conduction-band bottom 0.41 eV above r²SCAN's, whose gap is 2.25 eV with the supercell's settings. Unless it is said below, a deep level stays put while those edges move, so its depth changes by that edge's shift.", "The level (+2/+1) is shallow: no deeper state of its electron was found by a search that began in PBEsol, and a hydrogen-like model with a calculated band mass of 0.63 free-electron masses binds it by under 0.01 eV. The level (+1/0) is shallow: no deeper state of its electron was found by a search that began in PBEsol, and a hydrogen-like model with a calculated band mass of 0.63 free-electron masses binds it by under 0.01 eV.", "At a charge of +2, its 2 nearest Ti (at first 1.88 to 2.04 Å away) move about 0.15 Å outwards.", "No run was made at a negative charge, since the search stops where PBEsol shows no level of the defect's own for more electrons, so such a state isn't ruled out.", "O₂ is taken as no richer than at 1000 K and 1 bar, and all else is at 0 K. With the Fermi level less than 3.16 eV above the valence-band top its energy is below zero, so it would form until it had pushed the Fermi level back."]}, "run_times": {"this_property": ["Our DFT code, r²SCAN single point, 2 runs (5 atoms): 5 s (128 k-points) and 13 s (588 k-points) on 4 vCPUs.", "Our DFT code, HSE06 single point with band energies (5 atoms, 128 k-points, bands at 2 k-points): 11 s on 16 vCPUs (AMD EPYC).", "Our DFT code, r²SCAN single point with band energies (5 atoms, 384 k-points, bands at 4 k-points): 6 s on 4 vCPUs (AMD EPYC).", "Our DFT code, r²SCAN DFPT Γ-point phonons, permittivity and Born charges with their ground state (5 atoms, 250 k-points, further k-points of its own for the field's response): 21 s on 4 vCPUs (AMD EPYC).", "pydefect, finite-size charge corrections, 6 runs: 2 to 3 s each on 4 vCPUs, summing to 16 s.", "Its runs, timed or not, include those on the perfect crystal, and any on an element, but not those behind its hull of competing phases."]}}